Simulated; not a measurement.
{"material": "I4₁/amd YSi₂(001) on Pnnm CuSe₂(101)", "family": "joints between two conductors", "design": {"substrate": "CuSe2", "film": "YSi2", "fit": 1}, "method": "One abrupt interface between two stoichiometric slabs in vacuum, at 0 K, with the film strained to the substrate. Indices are on the axes of each space group's standard setting. Each crystal was relaxed beforehand in r²SCAN+rVV10 in VASP. The learned potential PET-MAD ranked its faces and endings, and with D3 chose the arrangement, and but for magnetic metals and some other magnets set the film's thinning and inner displacements and each slab's far face, which DFT holds as they are. r²SCAN+rVV10 in our DFT code (PAW, 480 eV, dipole correction) relaxed up to 6 Å on each side of the interface, and the same atoms of each slab alone, for up to three pairs of endings. The values are those of the pair with the highest work of separation less the cost of its two cuts, which is the potential's less what the bare slabs gain in DFT.", "check_against_measurements": {"summary": "The works were compared with published values for 30 pairs. The 6 pairs of solid elements, whose values rest on estimated surface energies, were 0.27 J/m² off (root mean square), but the 24 of a metal on a carbide, nitride or boride, mostly measured as liquid drops and then raised by 28% (the median by which the solid metals' calculated surface energies exceed their liquids' measured surface tensions), were 1.3 J/m² too high on average, and their differences hardly beat predicting none (1.15 against 1.26 J/m²). The work functions of 41 faces, nearly all of elements, were 0.31 eV off, and 0.11 eV too low on average. Works between other compounds, and the distance, are unchecked. About a fifth of the library was added after this comparison: most of its magnets, ordered alloys and semimetals, every crystal of over 24 atoms, and those with Pr, Nd or a noble gas.", "properties": {"work of separation": {"bar": "missed, with an error in a change of 1.18 J/m², against a bar of 0.45 and 1.44 for predicting no change", "least_change_taken_as_resolved": "1.45 J/m²"}, "contact potential": {"bar": "missed, with an error in a change of 0.41 eV, against a bar of 0.30 and 0.82 for predicting no change", "least_change_taken_as_resolved": "0.45 eV"}}}, "warnings": ["Nothing tests how far the two crystals would react in time, or whether this interface could be grown. Other faces, endings or oxygen contents can give very different values."], "caution": "Some of these results are doubtful; see the notes after them.", "substrate": {"formula": "CuSe2", "space_group": "Pnnm", "lattice_lengths_A": [5.006, 6.195, 3.737], "face": "(101)", "cells_in_the_ending": 1, "outer_planes_before_relaxing": "Se₂, Cu₂ at 0.6 Å, Se₂ at 1.1 Å, Se₂ at 3.0 Å", "on_the_relaxed_bare_face": "each element's outermost atom lies at a depth of 0.0 Å for Se and 0.7 Å for Cu", "bare_work_function_eV": 5.25}, "film": {"formula": "YSi2", "space_group": "I4_1/amd", "lattice_lengths_A": [3.953, 3.953, 14.593], "face": "(001)", "cells_in_the_ending": 1, "outer_planes_before_relaxing": "Si, Y at 1.2 Å, Si at 2.4 Å", "on_the_relaxed_bare_face": "each element's outermost atom lies at a depth of 0.0 Å for Si and 2.3 Å for Y", "note": "The lattice lengths are the unstrained crystal's, and the bare levels the strained film's.", "bare_work_function_eV": 4.66}, "fit": "5 cells of YSi₂(001) on 2 of CuSe₂(101), with [120] along [1-1-1], in 77.4 Å² and 108 atoms; the film is strained by +0.0% and −0.9% in the plane and +0.8% along its normal", "values": {"work_of_separation_J_per_m2": 2.06, "shortest_distance_across_A": 2.24, "contact_potential_eV": -0.58}, "standard_errors": {}, "definitions": {"work_of_separation_J_per_m2": "The energy to part the interface into two relaxed slabs, with the film still strained.", "shortest_distance_across_A": "The shortest distance between an atom of the substrate and one of the film.", "contact_potential_eV": "The film's work function less the substrate's, on the bare faces that join."}, "search": ["the learned potential PET-MAD, with D3's dispersion, relaxed 32 placings, and has a work of separation of 2.11 J/m² for this one", "CuSe₂ ends, before relaxing and in one cell of its face, in Se₂, Cu₂ at 0.6 Å, Se₂ at 1.1 Å, Se₂ at 3.0 Å", "YSi₂ ends, before relaxing and in one cell of its face, in Si, Y at 1.2 Å, Si at 2.4 Å"], "other_endings": [], "bonding": "shortest distance across 2.24 Å (Si–Se, the film's atom first); contacts within 1.17 times their covalent radii and 0.7 Å of both atoms' shortest: Si–Se 11.6 per nm² at 2.24–2.41 Å, Y–Se 9.0 per nm² at 2.86–2.97 Å", "structure": {"cell_A": [[6.195, 6.247, 0.0], [-6.195, 6.247, 0.0], [0.0, 0.0, 38.4]], "symbols": "Se Se Cu Cu Se Se Se Se Cu Cu Se Se Se Se Cu Cu Se Se Se Se Cu Cu Se Se Se Se Cu Cu Se Se Se Se Cu Cu Se Se Se Se Cu Cu Se Se Se Se Cu Cu Se Se Si Y Si Si Y Si Si Y Si Si Y Si Si Y Si Si Y Si Si Y Si Si Y Si Si Y Si Si Y Si Si Y Si Si Y Si Si Y Si Si Y Si Si Y Si Si Y Si Si Y Si Si Y Si Si Y Si Si Y Si", "substrate_atoms": 48, "positions_from_the_learned_potential_A": [[2.35, 5.9, 6.51], [0.74, 2.77, 6.5], [0.12, 0.47, 7.27], [2.97, 3.6, 7.28], [-2.35, 7.44, 7.51], [-0.75, 10.56, 7.51], [2.35, 3.69, 9.64], [-5.45, 6.81, 9.64], [-0.05, 4.45, 10.04], [-3.05, 7.58, 10.05], [3.83, 5.2, 10.66], [-0.73, 8.32, 10.66], [-3.8, 7.66, 12.65], [0.72, 4.63, 12.55], [-0.04, 2.14, 13.03], [3.08, 5.28, 13.0], [-2.37, 9.25, 13.73], [5.44, 6.04, 13.74], [2.34, 5.5, 16.86], [0.57, 3.01, 15.36], [-5.39, 6.87, 15.35], [2.89, 3.31, 15.86], [-2.44, 8.42, 17.9], [-0.72, 11.54, 17.81], [-3.84, 5.9, 6.51], [0.74, 9.02, 6.5], [0.12, 6.72, 7.27], [-3.22, 3.6, 7.28], [3.84, 7.44, 7.51], [-0.75, 4.31, 7.51], [2.35, 9.94, 9.64], [0.75, 6.81, 9.64], [-0.05, 10.69, 10.04], [3.14, 7.58, 10.05], [-2.37, 5.2, 10.66], [-0.73, 2.07, 10.66], [2.32, 7.67, 12.75], [0.71, 10.81, 12.61], [-0.04, 8.44, 13.11], [-3.09, 5.26, 13.07], [-2.45, 2.96, 13.85], [-0.74, 6.06, 13.77], [-3.58, 5.59, 16.08], [0.56, 8.66, 15.75], [0.24, 6.29, 15.93], [2.8, 9.4, 16.12], [-1.94, 2.05, 17.76], [-0.97, 5.44, 18.06], [4.93, 5.5, 31.9], [-4.98, 6.75, 30.8], [4.94, 5.51, 29.61], [0.6, 11.13, 28.34], [-0.64, 1.13, 27.15], [0.6, 11.13, 26.03], [-4.97, 6.75, 24.77], [4.93, 5.52, 23.62], [-4.97, 6.77, 22.46], [-0.62, 1.13, 21.11], [0.66, 11.1, 20.3], [1.69, 8.69, 18.9], [-3.74, 4.25, 31.9], [-1.26, 5.51, 30.8], [-3.73, 4.26, 29.61], [-1.88, 3.63, 28.34], [-3.11, 6.13, 27.15], [-1.87, 3.63, 26.03], [-1.26, 5.5, 24.77], [-3.72, 4.25, 23.62], [-1.13, 5.46, 22.41], [-3.07, 6.08, 21.24], [-1.94, 3.63, 20.12], [0.37, 2.17, 17.44], [-2.5, 8.0, 31.9], [-0.02, 9.25, 30.8], [-2.5, 8.01, 29.61], [-0.64, 7.38, 28.34], [-1.87, 9.88, 27.15], [-0.63, 7.38, 26.03], [-0.02, 9.25, 24.77], [-2.5, 8.0, 23.62], [-0.07, 9.25, 22.48], [-1.88, 9.95, 21.14], [-0.69, 7.37, 20.15], [1.02, 4.37, 18.37], [1.21, 6.75, 31.9], [3.7, 8.0, 30.8], [1.22, 6.76, 29.61], [3.08, 6.13, 28.34], [1.84, 8.63, 27.15], [3.08, 6.13, 26.03], [3.7, 8.0, 24.77], [1.22, 6.75, 23.65], [3.71, 7.94, 22.4], [1.79, 8.55, 21.24], [3.23, 6.2, 19.58], [-0.3, 9.27, 17.73], [-0.02, 3.01, 31.9], [2.46, 4.26, 30.8], [-0.02, 3.01, 29.61], [1.84, 2.38, 28.34], [0.6, 4.88, 27.15], [1.84, 2.38, 26.03], [2.46, 4.25, 24.77], [-0.02, 3.0, 23.59], [2.46, 4.31, 22.39], [0.74, 4.89, 20.89], [1.95, 2.28, 20.13], [-4.72, 6.34, 17.92]], "relaxed_positions_A": [[2.35, 5.9, 6.51], [0.74, 2.77, 6.5], [0.12, 0.47, 7.27], [2.97, 3.6, 7.28], [-2.35, 7.44, 7.51], [-0.75, 10.56, 7.51], [2.35, 3.69, 9.64], [-5.45, 6.81, 9.64], [-0.05, 4.45, 10.04], [-3.05, 7.58, 10.05], [3.83, 5.2, 10.66], [-0.73, 8.32, 10.66], [-3.76, 7.68, 12.64], [0.7, 4.61, 12.58], [-0.18, 2.16, 13.04], [3.05, 5.29, 12.99], [-2.32, 9.27, 13.72], [5.37, 5.99, 13.72], [2.36, 5.51, 16.89], [0.69, 2.87, 15.36], [-4.94, 6.87, 14.59], [2.99, 3.37, 15.87], [-2.42, 8.52, 18.0], [-0.68, 11.58, 17.85], [-3.84, 5.9, 6.51], [0.74, 9.02, 6.5], [0.12, 6.72, 7.27], [-3.22, 3.6, 7.28], [3.84, 7.44, 7.51], [-0.75, 4.31, 7.51], [2.35, 9.94, 9.64], [0.75, 6.81, 9.64], [-0.05, 10.69, 10.04], [3.14, 7.58, 10.05], [-2.37, 5.2, 10.66], [-0.73, 2.07, 10.66], [2.31, 7.68, 12.81], [0.67, 10.78, 12.6], [-0.02, 8.41, 13.11], [-3.09, 5.25, 13.04], [-2.47, 3.01, 13.89], [-0.74, 6.08, 13.8], [-3.63, 5.68, 16.14], [0.58, 8.67, 15.82], [0.23, 6.29, 15.96], [2.8, 9.48, 16.18], [-1.9, 2.1, 17.78], [-0.97, 5.51, 18.1], [4.95, 5.55, 32.02], [-4.96, 6.8, 30.91], [4.96, 5.55, 29.73], [0.62, 11.17, 28.46], [-0.62, 1.17, 27.27], [0.62, 11.17, 26.15], [-4.96, 6.79, 24.88], [4.94, 5.56, 23.75], [-4.96, 6.81, 22.54], [-0.62, 1.18, 21.19], [0.69, 11.15, 20.4], [1.73, 8.74, 18.97], [-3.72, 4.3, 32.02], [-1.24, 5.55, 30.91], [-3.71, 4.3, 29.73], [-1.86, 3.67, 28.46], [-3.09, 6.17, 27.27], [-1.85, 3.67, 26.15], [-1.24, 5.54, 24.88], [-3.7, 4.28, 23.74], [-1.06, 5.47, 22.48], [-3.03, 6.12, 21.38], [-1.93, 3.68, 20.2], [0.4, 2.2, 17.48], [-2.48, 8.04, 32.02], [-0.0, 9.29, 30.91], [-2.48, 8.05, 29.73], [-0.62, 7.42, 28.46], [-1.85, 9.92, 27.27], [-0.62, 7.42, 26.15], [0.0, 9.29, 24.88], [-2.49, 8.05, 23.74], [-0.03, 9.29, 22.58], [-1.85, 9.98, 21.27], [-0.65, 7.39, 20.23], [1.0, 4.39, 18.38], [1.23, 6.8, 32.02], [3.72, 8.05, 30.91], [1.24, 6.8, 29.73], [3.1, 6.17, 28.46], [1.86, 8.67, 27.27], [3.1, 6.17, 26.15], [3.72, 8.04, 24.88], [1.24, 6.78, 23.76], [3.72, 7.98, 22.49], [1.83, 8.58, 21.33], [3.26, 6.25, 19.61], [-0.25, 9.31, 17.81], [-0.01, 3.05, 32.02], [2.48, 4.3, 30.91], [0.0, 3.05, 29.73], [1.86, 2.42, 28.46], [0.62, 4.92, 27.27], [1.86, 2.42, 26.15], [2.48, 4.3, 24.88], [0.0, 3.04, 23.73], [2.44, 4.37, 22.46], [0.79, 4.91, 20.83], [1.98, 2.31, 20.26], [-4.72, 6.38, 18.02]], "largest_force_eV_per_A": 0.031}, "notes_on_the_results": {"warnings": ["The joined cell has rearranged, moving an atom of Se in CuSe₂ by 2.2 Å and an atom of Si in YSi₂ by 2.0 Å, and another search could end elsewhere.", "The crystals have begun to react or mix, and the values include that. These atoms have lost at least half of their shortest bonds to their own crystal, and are bonded to the other: 3 Se of CuSe₂ (from Cu to Si) and 3 Se of CuSe₂ (from Se to Si).", "In the joined cell, through much of the slab of CuSe₂, some distances between neighbours have changed by about 0.5 Å beyond any strain, so it may no longer have the structure that is named.", "Alone, the slab of YSi₂ has rearranged, moving an atom of Si by 2.4 Å, much as in the joined cell. Its bare levels are that slab's, and the work is measured against it."]}, "run_times": ["structure search with the learned potential PET-MAD and D3 (108 atoms): 249 s on 16 vCPUs (AMD EPYC).", "r²SCAN+rVV10 relaxation of a slab in our DFT code, 3 runs (48 to 108 atoms): 52 to 376 s each on 16 vCPUs (Intel Xeon).", "r²SCAN+rVV10 single point of a slab in our DFT code, 3 runs (48 to 108 atoms): 47 to 335 s each on 16 vCPUs (Intel Xeon)."]}